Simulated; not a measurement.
{"material": "amorphous In₈₂Si₁₈ oxide", "nominal_atomic_percent": {"In": 31.66, "O": 61.39, "Si": 6.95}, "how_its_cells_were_made": "The learned potential PET-MAD-S 1.6 cooled 6 melts of about 101 atoms (starting temperature 3100 to 3500 K) at 73 to 200 K/ps, with its pressure corrected to DFT's, to 45% of their starting temperature, and then to 300 K in a few ps. VASP, in r²SCAN+rVV10 without spin, then relaxed each glass's atoms and volume at 0 K. Springs kept the hot anions from pairing. So fast a quench leaves more disorder than a real glass has, and the composition may really crystallise or unmix.", "cells": 6, "density": {"method": "The volume that VASP's r²SCAN+rVV10 gave after the learned potential's quench.", "known_error": "It was 4% from the measured density (root mean square) in 45 oxide glasses and dense films.", "g_per_cm3": 6.08}, "thermal_conductivity": {"method": "Calculated by the harmonic theory of Allen and Feldman, in r²SCAN+rVV10 without spin, by our plane-wave PAW DFT code. That relaxed each cell's atoms again at its volume, to 0.003 eV/Å, and found its force constants by perturbation theory, at 500 eV and Γ. They were interpolated to 4×4×4 wavevectors, with the long-ranged forces of the Born charges. A mode's diffusivity sums its couplings to the others by the heat flux, and we gave that sum's delta function a Gaussian's standard deviation of 1 to 1.1 meV, which is four spacings of the lower half of the modes. The modes have Bose–Einstein statistics, and the structure is frozen at every temperature. Anharmonicity, the long free paths of sound waves, any electrons' heat and a film's interfaces are left out.", "known_error": "It usually reads low, and it failed its check on films. For about 55 bulk oxide glasses at room temperature, it gave a median 0.8 of the measured value, and 0.65 to 1.1 for eight in ten. About a quarter of those were measured as diffusivities, which we multiplied by our own heat capacities. For 19 oxide and nitride films the median was 0.8 too, but that range was 0.5 to 1.6, and it predicted the changes between one laboratory's films no better than assuming none. In–Zn and In–Ga–Zn oxides read 0.45 to 0.75, and no oxide of Hf or Zr could be checked. Other temperatures are nearly unchecked, and the cold values can be much lower still, as Si₃N₄'s was at 100 K.", "numerical_tests": "In tests on three to fourteen oxide cells each, other k-points, a higher cutoff or HSE06 moved the value at 300 K by under 2%. Twice the atoms moved Al₂O₃'s by 2%, and SiO₂'s by −1 ± 8%. VASP's force constants, with our own sum, agreed within 3% in two cells.", "at_300_k_w_per_m_k": 0.674, "its_standard_error_over_the_cells": 0.005, "by_cell_at_300_k_w_per_m_k": {"1": 0.675, "2": 0.683, "3": 0.662, "4": 0.671, "5": 0.692, "6": 0.661}, "thermal_diffusivity_at_300_k_mm2_per_s": 0.284, "by_temperature_w_per_m_k": {"100 K": 0.4, "150 K": 0.513, "200 K": 0.588, "250 K": 0.639, "300 K": 0.674, "400 K": 0.716, "500 K": 0.74, "600 K": 0.754}}, "minimum_thermal_conductivity": {"method": "Cahill and Pohl's formula, for comparison, with the speeds of sound from Voigt's averages of VASP's r²SCAN+rVV10 elastic constants. For those a learned potential proposed how the ions follow a strain.", "known_error": "For about 75 oxides and nitrides, the value at 300 K was a median 1.0 times the measured one, and 0.7 to 1.6 for eight in ten. Such cells' Young's moduli average about a fifth under the measured ones, so the speeds are probably a tenth low.", "longitudinal_and_transverse_speeds_km_per_s": [4.92, 2.38], "at_300_k_w_per_m_k": 0.87, "at_high_temperature_w_per_m_k": 0.97}, "thermodynamics": {"method": "Our harmonic sums over the same r²SCAN+rVV10 modes of our DFT code, at constant volume.", "known_error": "They weren't checked against measurements. They leave out anharmonicity, expansion, the glass transition and the configurational entropy.", "heat_capacity_j_per_g_k": {"100 K": 0.175, "150 K": 0.253, "200 K": 0.312, "250 K": 0.357, "300 K": 0.39, "400 K": 0.434, "500 K": 0.459, "600 K": 0.475}, "vibrational_entropy_at_300_k_j_per_k_and_mole_of_atoms": 21.0, "zero_point_energy_mev_per_atom": 68.7}, "vibrations": {"method": "Our sums over the same harmonic r²SCAN+rVV10 modes and Allen–Feldman diffusivities of our DFT code, with the cells pooled. A participation ratio is 1 where all atoms share a mode's energy equally.", "known_error": "They weren't checked against measurements. In four cells of various glasses, VASP's wavenumbers agreed within about 5 cm⁻¹ (root mean square). So small a cell describes the lowest band poorly, and overstates a localised mode's participation ratio.", "columns": ["per cent of the modes", "their mean diffusivity in mm²/s", "per cent of the conductivity at 300 K", "their mean participation ratio at Γ", "per cent of the infrared intensity at Γ, by the Born charges of every cell"], "by_wavenumber_per_cm": {"0 to 100": [11.4, 0.519, 27.3, 0.24, 1.5], "100 to 200": [20.5, 0.369, 34.0, 0.33, 6.6], "200 to 300": [14.8, 0.212, 13.1, 0.34, 12.2], "300 to 400": [12.1, 0.193, 8.7, 0.27, 14.5], "400 to 500": [13.0, 0.216, 9.0, 0.27, 20.7], "500 to 600": [12.2, 0.183, 6.1, 0.23, 12.0], "600 to 700": [6.0, 0.078, 1.1, 0.08, 5.1], "700 to 800": [1.5, 0.027, 0.1, 0.04, 2.5], "800 to 900": [3.7, 0.041, 0.2, 0.05, 8.7], "900 to 1000": [3.5, 0.088, 0.3, 0.06, 11.7], "1000 to 1100": [0.9, 0.087, 0.1, 0.04, 3.2], "1100 to 1200": [0.3, 0.031, 0.0, 0.02, 1.2]}}, "dielectric_response": {"method": "Perturbation theory in r²SCAN+rVV10 by our DFT code, on a shifted 2×2×2 mesh, with the ions' part from the harmonic modes at Γ. One soft mode can dominate that part in a cell, so these are medians over every cell.", "known_error": "These weren't themselves checked against measurements. In 356 oxide cells both constants were a median 2% above those of a method in VASP, whose static constant erred by about 25% against measured oxides. That one was 1.6 to 1.8 times too high for five of nine films with much La or Zr, and only 0.4 to 0.6 of the four highest measured constants, those of Nb₂O₅, SrTa₂O₆, LaLuO₃ and a bismuth borate.", "electronic_dielectric_constant": 4.01, "static_dielectric_constant": 14.5, "mean_born_charges_e": {"In": 3.24, "O": -2.04, "Si": 3.27}}, "notes_on_the_results": {"remarks": ["1 of the 6 melts showed Bragg peaks at first, and ended amorphous only when cooled again, faster."]}, "run_times": ["r²SCAN+rVV10 relaxation, perturbation theory with a field and Allen–Feldman sums in our DFT code, 6 runs (101 atoms): 534 to 914 s each on 16 vCPUs (AMD EPYC)."]}